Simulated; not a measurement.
{"formula": "Ag2HgSiS4", "space_group": "I-42m", "property": "shifts of the vibrations at Γ with pressure", "method": {"name": "harmonic modes at Γ, from force constants by perturbation theory in r²SCAN, in cells with 2% less and more volume, with the shape and atoms relaxed", "program": "The DFT code, with our own scripts for the modes and their slopes", "known_error": "In our tests on 14 insulators without moments, half of 62 measured slopes, all under 10 cm⁻¹ per GPa, were met within 0.4, and nine in ten within 1.1."}, "notes": ["A Grüneisen parameter is −d ln ν/d ln V, and a slope is that times the frequency over the bulk modulus, both at zero pressure and 0 K.", "Under 50 cm⁻¹ neither a Grüneisen parameter nor a slope counts as a value, since a small error in the forces can change them much.", "In our tests, two codes' Grüneisen parameters differed by up to 0.15 for lines above 170 cm⁻¹, and mostly by up to 0.4 for those from 90 to 150, and none under 90 was compared. For a line near 90 cm⁻¹ that pressure softens fast, they were −5.9 and −4.4.", "Polar modes are taken at their transverse frequencies.", "The values leave out spin–orbit coupling.", "The remaining notes are on the crystal's structure and ground state.", "r²SCAN puts Cu's and Ag's filled d levels too high, so such a compound's gap is typically 0.6 to 1.1 eV too narrow, and can close."], "caution": "The crystal's structure or ground state is in some doubt; see the notes after the results.", "structure": {"cell": {"a": 5.567, "c": 11.573}, "sites": [["Ag", "4d", 0, 0.5, 0.25], ["Hg", "2a", 0, 0, 0], ["Si", "2b", 0, 0, 0.5], ["S", "8i", 0.2155, 0.2155, 0.3873]], "relaxed_in": "r²SCAN", "starting_structure": "a calculated one, made by putting other elements into a structure from the Materials Project or the Crystallography Open Database and relaxing it with the learned potential PET-OMat"}, "values": {"highest_mode_slope_cm-1_per_GPa": 8.9, "highest_mode_gruneisen_parameter": 1.11, "least_gruneisen_parameter_of_modes_from_50_cm-1": 0.0, "modes": [{"frequency_cm-1": 23, "symmetry": "E", "allowed_in": "Raman and infrared", "gruneisen_parameter": null, "slope_cm-1_per_GPa": null, "kinetic_energy_and_motion": "Ag 46%, Hg 45%"}, {"frequency_cm-1": 47, "symmetry": "B2", "allowed_in": "Raman and infrared", "gruneisen_parameter": null, "slope_cm-1_per_GPa": null, "kinetic_energy_and_motion": "Hg 62%, Ag 18%"}, {"frequency_cm-1": 50, "symmetry": "B1", "allowed_in": "Raman", "gruneisen_parameter": null, "slope_cm-1_per_GPa": null, "kinetic_energy_and_motion": "Ag 91%"}, {"frequency_cm-1": 63, "symmetry": "E", "allowed_in": "Raman and infrared", "gruneisen_parameter": 1.6, "slope_cm-1_per_GPa": 1.6, "kinetic_energy_and_motion": "Ag 90%"}, {"frequency_cm-1": 134, "symmetry": "E", "allowed_in": "Raman and infrared", "gruneisen_parameter": 2.6, "slope_cm-1_per_GPa": 5.5, "kinetic_energy_and_motion": "S 55%, Ag 18%; shifts SiS₄ groups"}, {"frequency_cm-1": 146, "symmetry": "B2", "allowed_in": "Raman and infrared", "gruneisen_parameter": 2.8, "slope_cm-1_per_GPa": 6.5, "kinetic_energy_and_motion": "Ag 44%, S 41%; stretches Ag–S"}, {"frequency_cm-1": 227, "symmetry": "E", "allowed_in": "Raman and infrared", "gruneisen_parameter": 1.84, "slope_cm-1_per_GPa": 6.6, "kinetic_energy_and_motion": "S 90%; turns SiS₄ groups"}, {"frequency_cm-1": 228, "symmetry": "A2", "allowed_in": "neither Raman nor infrared", "gruneisen_parameter": 1.81, "slope_cm-1_per_GPa": 6.5, "kinetic_energy_and_motion": "S 100%; turns SiS₄ groups"}, {"frequency_cm-1": 260, "symmetry": "E", "allowed_in": "Raman and infrared", "gruneisen_parameter": 0.84, "slope_cm-1_per_GPa": 3.5, "kinetic_energy_and_motion": "S 82%; bends SiS₄ groups"}, {"frequency_cm-1": 272, "symmetry": "A1", "allowed_in": "Raman", "gruneisen_parameter": 1.32, "slope_cm-1_per_GPa": 5.7, "kinetic_energy_and_motion": "S 100%; bends SiS₄ groups"}, {"frequency_cm-1": 273, "symmetry": "B1", "allowed_in": "Raman", "gruneisen_parameter": 1.55, "slope_cm-1_per_GPa": 6.7, "kinetic_energy_and_motion": "S 91%; bends SiS₄ groups"}, {"frequency_cm-1": 275, "symmetry": "B2", "allowed_in": "Raman and infrared", "gruneisen_parameter": 0.83, "slope_cm-1_per_GPa": 3.6, "kinetic_energy_and_motion": "S 89%; bends SiS₄ groups"}, {"frequency_cm-1": 385, "symmetry": "A1", "allowed_in": "Raman", "gruneisen_parameter": 1.02, "slope_cm-1_per_GPa": 6.2, "kinetic_energy_and_motion": "S 100%; stretches Si–S symmetrically"}, {"frequency_cm-1": 469, "symmetry": "E", "allowed_in": "Raman and infrared", "gruneisen_parameter": 1.08, "slope_cm-1_per_GPa": 8.0, "kinetic_energy_and_motion": "Si 63%, S 37%; stretches Si–S antisymmetrically"}, {"frequency_cm-1": 504, "symmetry": "B2", "allowed_in": "Raman and infrared", "gruneisen_parameter": 1.11, "slope_cm-1_per_GPa": 8.9, "kinetic_energy_and_motion": "Si 64%, S 36%; stretches Si–S antisymmetrically"}], "bulk_modulus_GPa": 63, "percent_change_of_axes_for_1_percent_of_volume": {"a": 0.34, "c": 0.33}}, "ground_state": {"method": "r²SCAN", "program": "dft", "energy_above_hull_meV_per_atom": 10, "magnetic_order": "none"}, "notes_on_the_results": {"notes": ["A separate calculation of its harmonic spectrum, by frozen waves, found no imaginary mode at its own wavevectors.", "The remaining notes are on the crystal's structure and ground state.", "The crystal lies 10 meV per atom above another structure of this formula, one built by analogy with a form of Cu₂HgSiS₄, in space group Pmn2_1."]}, "run_times": {"this_property": ["r²SCAN relaxation in a fixed cell, 5 runs (8 atoms, 200 k-points): from 10 s to 18 s (both of those: 1 step) on 4 vCPUs, summing to 69 s.", "r²SCAN DFPT Γ-point phonons with their ground state, 4 runs (8 atoms): from 19 s (147 k-points) to 65 s (600 k-points) on 16 vCPUs, summing to 3.0 min.", "Together these used 53 vCPU-minutes."]}}